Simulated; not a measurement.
{"formula": "Sr4AgAu2", "space_group": "Cm", "property": "Bader charges", "method": {"name": "r²SCAN, with Bader's analysis of the density", "program": "our DFT code", "known_error": "In our tests on over 100 crystals, our DFT code's and VASP's mean charges of an element differed by 0.01 e in the median, and by about 0.3 e at most, in perchlorates, where our DFT code's match a calculation with all the electrons."}, "notes": ["Sites are numbered by element in the order of the structure's list, and are given only where an element's atoms differ by 0.05 e or more.", "A Bader charge is not an oxidation state: in a salt it's usually smaller, and in an alloy it also counts how the atoms share the space.", "Our own script averages the atoms' charges, and gives any maximum of the density on a bond between two like atoms of a non-metal or metalloid to those atoms.", "Electrons between the atoms, as in an electride, count as an atom's unless the density has a maximum there.", "The values leave out spin–orbit coupling."], "values": {"mean_charges_e": {"Sr": 1.23, "Ag": -1.48, "Au": -1.72}, "charges_of_unlike_sites_e": {"Sr1": 1.22, "Sr2": 1.2, "Sr3": 1.25, "Sr4": 1.22, "Sr5": 1.31, "Sr6": 1.16, "Ag1": -1.75, "Ag2": -1.21, "Au1": -1.53, "Au2": -1.95, "Au3": -1.7}, "mean_basin_volumes_Å3": {"Sr": 25.7, "Ag": 46.1, "Au": 45.3}}, "structure": {"cell": {"a": 12.499, "b": 9.565, "c": 8.493, "beta": 109.41}, "sites": [["Sr", "2a", 0, 0, 0], ["Sr", "2a", 0.0047, 0, 0.5102], ["Sr", "2a", 0.493, 0, 0.9951], ["Sr", "2a", 0.4983, 0, 0.5078], ["Sr", "4b", 0.2217, 0.2444, 0.8634], ["Sr", "4b", 0.2356, 0.2445, 0.3678], ["Ag", "2a", 0.7829, 0, 0.145], ["Ag", "2a", 0.7875, 0, 0.6449], ["Au", "2a", 0.2812, 0, 0.6412], ["Au", "2a", 0.2823, 0, 0.1439], ["Au", "4b", 0.4396, 0.2532, 0.7246]], "relaxed_in": "r²SCAN", "starting_structure": "a calculated one from the Alexandria database"}, "ground_state": {"method": "r²SCAN", "program": "our DFT code", "energy_above_hull_meV_per_atom": 30, "magnetic_order": "none"}, "run_times": {"this_property": ["Our DFT code, r²SCAN single point with Bader charges (14 atoms, 192 k-points): 44 s on 16 vCPUs (AMD EPYC)."]}}